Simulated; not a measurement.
{"formula": "KAl(NH2)4", "space_group": "C222_1", "property": "elastic stiffness", "method": {"name": "r²SCAN, from the stresses under strains of about 1% with the atoms relaxed, at 0 K", "program": "dft", "known_error": "In our tests of r²SCAN on semiconductors and insulators without moments, the bulk modulus was typically 6% from the measured one (167 crystals), and the shear modulus 4%, mostly too high (57)."}, "notes": ["The constants are the independent ones, in Voigt's notation, with x along a and y in the plane of a and b.", "The first three moduli are a polycrystal's, as Hill's means of Reuss's and Voigt's bounds, and they give the sound speeds and the Debye temperature. The hydrostatic bulk modulus is a single crystal's, in the limit of zero pressure. The minimum conductivity is Cahill's estimate of what vibrations alone would carry in the same solid fully disordered, at high temperature, and isn't the crystal's.", "An elastically stable crystal can still have unstable vibrations.", "The remaining notes are on the crystal's structure and ground state.", "The gap in r²SCAN is typically 20 to 30% too narrow, by our tests."], "caution": "The crystal's structure or ground state is in some doubt; see the notes after the results.", "values": {"bulk_modulus_GPa": 16.6, "shear_modulus_GPa": 8.7, "young_modulus_GPa": 22.1, "poisson_ratio": 0.28, "elastically_stable": true, "elastic_constants_GPa": {"C11": 21.2, "C12": 11.2, "C13": 13.8, "C22": 33.5, "C23": 6.7, "C33": 32.6, "C44": 7.0, "C55": 10.1, "C66": 10.0}, "density_g_per_cm3": 1.53, "hydrostatic_bulk_modulus_GPa": 16.5, "bulk_modulus_bounds_GPa": [16.5, 16.7], "shear_modulus_bounds_GPa": [8.2, 9.1], "universal_anisotropy_index": 0.59, "bulk_over_shear_modulus": 1.92, "young_moduli_along_x_y_z_GPa": [13.2, 27.6, 23.6], "linear_compressibilities_along_x_y_z_per_TPa": [28.1, 17.4, 15.2], "longitudinal_sound_speed_km_per_s": 4.29, "transverse_sound_speed_km_per_s": 2.38, "mean_sound_speed_km_per_s": 2.65, "debye_temperature_K": 365, "minimum_lattice_thermal_conductivity_W_per_m_K": 1.1}, "measured": ["Measured on KAl(NH2)4 (α, orthorhombic): density 1.47 g/cm³ (calculated from X-ray cell).", "Measured on KAl(NH2)4 (α, orthorhombic): density 1.45 g/cm³."], "structure": {"cell": {"a": 5.774, "b": 10.014, "c": 9.762}, "sites": [["K", "4b", 0, 0.2428, 0.25], ["Al", "4a", 0.4462, 0, 0], ["N", "8c", 0.1537, 0.3637, 0.96], ["N", "8c", 0.2533, 0.0173, 0.8501], ["H", "8c", 0.08, 0.0278, 0.8601], ["H", "8c", 0.1095, 0.2711, 0.9276], ["H", "8c", 0.1975, 0.1456, 0.514], ["H", "8c", 0.2126, 0.4786, 0.744]], "relaxed_in": "r²SCAN", "starting_structure": "a calculated one from the Open Quantum Materials Database"}, "ground_state": {"method": "r²SCAN", "program": "dft", "energy_above_hull_meV_per_atom": 0, "magnetic_order": "none"}, "notes_on_the_results": {"notes": ["The remaining notes are on the crystal's structure and ground state.", "Learned potentials relaxed some other structures of this formula and put them higher, and DFT didn't calculate them, so one may still be lower."]}, "run_times": {"this_property": ["r²SCAN relaxation in a fixed cell for the elastic constants, 7 runs (28 atoms, 75 k-points): from 8 s (2 steps) to 35 s (6 steps) on 16 vCPUs (Intel Xeon), summing to 2.7 min."]}}